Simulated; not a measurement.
{"formula": "KTlBa2F8", "space_group": "P2/m", "property": "refractive index and optical absorption", "method": {"name": "r²SCAN by independent particles, moved to HSE06's gap, without excitons, local fields, phonons or spin–orbit coupling", "program": "dft", "known_error": "In our tests on 54 crystals with direct gaps over 1.2 eV, it missed the refractive index measured below the gap by 3% on average, while Abbe numbers were about a quarter too high, and absorption near the edge was often only half the measured."}, "notes": ["If p, d or f levels of Tl form a band edge, spin–orbit coupling mixes them, which can brighten a weak or forbidden transition, though not one that parity forbids, and can shrink the spread between polarisations.", "The onsets rest on HSE06's gap, which is too narrow in such halides, and leave out excitons, which lower a real edge and so take back part of that error. In our tests on five, that gap lay from 1.5 eV under the measured edge of absorption to 0.3 above it.", "The remaining notes are on the crystal's structure and ground state.", "The gap of a halide in r²SCAN is typically 25 to 35% too narrow, by our tests."], "values": {"refractive_index_at_long_wavelengths": 1.53, "electronic_permittivity": 2.33, "refractive_index_at_589_nm": 1.54, "refractive_index_at_589_nm_by_polarisation": {"at 28° from a": 1.52, "at 33° from c": 1.55, "along b": 1.55}, "birefringence_at_long_wavelengths": 0.03, "birefringence_at_589_nm": 0.031, "abbe_number": 56, "onset_of_direct_absorption_at_1_per_μm_eV": 5.23, "onset_above_band_gap_eV": 0.49, "onset_of_direct_absorption_at_10_per_μm_eV": 6.18, "direct_absorption_at_589_nm_per_μm": 0, "efficiency_of_an_ideal_solar_cell_0.5_μm_thick_by_direct_absorption_percent": 0.0}, "structure": {"cell": {"a": 4.333, "b": 8.449, "c": 5.938, "beta": 94.72}, "sites": [["K", "1a", 0, 0, 0], ["Tl", "1b", 0, 0.5, 0], ["Ba", "2l", 0.5, 0.2494, 0.5], ["F", "2m", 0.4791, 0, 0.7386], ["F", "2n", 0.4466, 0.5, 0.2135], ["F", "4o", 0.0337, 0.2981, 0.7653]], "relaxed_in": "r²SCAN", "starting_structure": "a calculated one from the Alexandria database"}, "ground_state": {"method": "r²SCAN", "program": "dft", "energy_above_hull_meV_per_atom": 57, "magnetic_order": "none"}, "notes_on_the_results": {"notes": ["Every transition is moved up by 1.38 eV, which makes the least direct gap 4.75 eV, as in HSE06. That is also its band gap, to within 0.02 eV.", "The transition across r²SCAN's least direct gap, at Γ, is weak: its Kane energy 2|p|²/m is 0.05 eV, as a mean over polarisations. No transition at that point up to 3.0 eV higher has a mean Kane energy of 1 eV.", "Direct absorption that is under 1 per μm, but can still matter in a thick piece, begins at the least direct gap of 4.75 eV.", "Some polarisation reaches 1 per μm at 5.16 eV, and at 5.36 eV all of them do, a spread of 0.20 eV. The first polarisation lies along b and the last at 41° from a, 90° apart.", "Up to 12 eV, the mean ε₂, smoothed by 0.1 eV, has peaks of 0.97 at 6.5 eV and 2.1 at 8.3 eV."]}, "run_times": {"this_property": ["HSE06 single point with band energies (12 atoms, 45 k-points, bands at 9 k-points): 26 s on 16 vCPUs (Intel Xeon).", "r²SCAN single point with independent-particle optics (12 atoms, 84 k-points, 103 bands, k·p interpolation between the k-points): 66 s on 4 vCPUs (Intel Xeon).", "r²SCAN single point with independent-particle optics (12 atoms, 84 k-points, 1 k-point for the optics, 32 empty bands): 22 s on 4 vCPUs (Intel Xeon).", "Together these used 13 vCPU-minutes."]}}